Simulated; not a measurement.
{"material": "amorphous SiO₂/largely crystalline HfO₂ with an oxide layer of 50% Sm and 50% Te", "family": "dipole layers between amorphous silica and largely crystalline hafnia", "design": {"dopant": "Sm", "codopant": "Te", "share": 50}, "added_cations_1e14_per_cm2": {"Sm": 3.63, "Te": 3.63}, "method": "Learned potentials made this structure. NEP89 quenched the two films, and PET-MAD relaxed them, and then, with every mass set to 25 u, melted the middle of the stack at 5000 K, held it at 3200 K for 4.5 ps, cooled it to 1400 K in 9 ps and then to 100 K, and relaxed it. r²SCAN in our DFT code at 500 eV (PAW, Γ point, dipole correction) then relaxed it for up to 12 steps, towards 0.12 eV/Å. Atoms tagged 0 stayed where the potentials put them, and those tagged 2 moved as one body. The undoped stacks' and crystalline oxides' values were calculated beforehand in our DFT code, with the same PAW files. A threshold shift is the vacuum step of a blank, which is the same stack with a layer of HfO₂, less this stack's. The learned potential is poor for open 4f shells, so it melted Y in place of Sm, and only the DFT relaxation tells the two apart. There Sm is trivalent, with its 4f electrons held in the core, so their levels are left out of the gap.", "check_against_measurements": "This method missed its check: for six elements, differences between mean shifts were 0.32 V off, where 0.25 was allowed and predicting no change gives 0.44. That supports a large change's direction, and not its size. The other quantities are unchecked. No measured shift was compared for Sm. No measured shift was compared for Te.", "limits": "There is no silicon channel, gate metal or fixed charge, and the layer was put at the interface by hand. The potentials have no explicit long-range electrostatics. PET-MAD's energies favour large dipoles more than r²SCAN's do, so it probably exaggerates differences between layers. The slab's free faces can set its gap. The melt's height is fixed by an assumed volume for each oxide, which the added thickness mostly repeats.", "note": "This is one small glass. Its step scatters from glass to glass by 0.6 to 1.2 V, depending on the layer, so only the mean of many is a prediction. A state's shares are as our DFT code divides it among the atoms, and another division would give other shares.", "caution": "Some of these results are doubtful; see the notes after them.", "zero_of_the_shifts": "The blank only adds HfO₂ to HfO₂, which should shift nothing, yet its vacuum step lies 0.26 ± 0.05 V from that of the stack with no layer, for an unknown cause. So the zero of these shifts is unsure by about that much, and those from the blank were mostly more negative than the measured ones.", "threshold_shift_of_all_cells_V": {"mean": -0.492, "standard_error": 0.078, "cells": 128, "mean_from_the_stack_with_no_layer": -0.228}, "r2SCAN": {"vacuum_step_hafnia_less_silica_eV": -1.715, "slab_gap_eV": 3.591, "highest_filled_state_shares": {"O": 0.87, "Si": 0.01, "Hf": 0.02, "Sm": 0.01, "Te": 0.1}, "lowest_empty_state_shares": {"O": 0.48, "Si": 0.01, "Hf": 0.29, "Sm": 0.01, "Te": 0.22}, "threshold_shift_V": 0.04, "largest_force_left_eV_per_angstrom": 0.543, "dopants": {"Sm": {"effective_coordination_number": 5.22, "oxygen_bond_angstrom": 2.326, "share_of_its_oxygens_on_Si": 0.56, "share_of_its_oxygens_on_Hf": 0.5}, "Te": {"effective_coordination_number": 3.55, "oxygen_bond_angstrom": 1.949, "share_of_its_oxygens_on_Si": 0.33, "share_of_its_oxygens_on_Hf": 0.67}}, "Si_O_Si_bridges": 39, "oxygens_on_one_Si": 18, "O_O_bonds": 0}, "structure_from_the_learned_potentials": {"cell_angstrom": [10.5, 10.5, 30.0], "elements": "O O O Si O O O Si Si Si O O O O Si O O O O O O O O O O Si Si O O O Si Si O Si O O Si O O O Si Si Si O Si O O Si O O O O O O O O Si O Si O O Si Si O Si O Si Si O Si O O O Hf O O Hf O O Hf O O O Hf O O Hf Hf Hf O O Hf Hf O O O Hf Hf O O O O O O O Hf O Hf Hf Hf O O O O O O O Hf O O Hf O O Hf O Hf O O O Hf Hf O Hf O O O O O O O O Hf Hf O O O Sm O O O Te Sm O O O O O Te Te O Sm O O Sm Te O", "tags": "1001110110101101100000101001101011100010000010100111001000101100001101112212211111121222211122112122221221111212122211112211211111112121122221211111111111111111111111", "positions_angstrom": [[9.093, 10.19, 11.879], [8.244, 7.063, 5.271], [1.873, 1.411, 7.09], [5.742, 6.492, 13.515], [2.3, 6.068, 10.208], [4.236, 7.094, 13.722], [1.326, 9.439, 7.359], [7.51, 6.2, 11.164], [10.345, 2.933, 9.634], [7.905, 9.722, 8.567], [8.859, 1.903, 13.32], [9.821, 8.393, 6.549], [8.509, 5.229, 11.976], [1.39, 4.746, 12.234], [4.308, 3.884, 6.48], [4.226, 8.847, 11.431], [5.869, 3.096, 9.974], [9.495, 9.501, 8.896], [7.973, 9.884, 5.356], [5.726, 4.216, 5.756], [7.394, 2.097, 5.624], [3.8, 10.243, 7.585], [2.536, 10.311, 12.43], [7.485, 3.846, 7.673], [7.454, 5.874, 9.561], [7.238, 3.66, 6.06], [0.405, 1.994, 6.84], [1.307, 3.567, 9.812], [6.226, 3.141, 12.645], [1.698, 5.361, 7.826], [3.455, 6.902, 15.166], [2.68, 9.256, 8.207], [3.611, 3.927, 10.726], [2.561, 9.082, 11.323], [10.148, 1.97, 10.919], [7.784, 0.582, 7.686], [1.443, 4.853, 6.296], [3.001, 4.612, 5.785], [1.424, 3.135, 15.27], [8.394, 4.509, 5.281], [8.338, 4.94, 8.531], [3.43, 1.327, 7.48], [1.965, 6.646, 8.766], [0.536, 7.417, 8.822], [7.789, 9.271, 11.433], [4.382, 4.26, 8.084], [9.319, 4.169, 9.55], [0.031, 8.687, 7.952], [7.431, 8.528, 7.528], [2.307, 9.532, 9.781], [1.492, 8.049, 11.986], [6.701, 9.693, 12.554], [0.649, 3.451, 6.203], [0.347, 5.81, 5.492], [7.154, 9.626, 9.972], [4.195, 2.248, 6.392], [9.213, 5.822, 5.808], [9.158, 5.789, 7.434], [6.179, 2.279, 11.336], [9.852, 1.128, 5.96], [2.527, 8.209, 15.386], [2.12, 4.555, 10.825], [8.248, 0.815, 6.132], [3.086, 7.684, 8.147], [8.273, 8.459, 6.113], [10.147, 2.132, 8.235], [0.308, 2.934, 19.319], [4.383, 3.332, 9.425], [3.798, 1.894, 8.952], [8.963, 1.345, 11.806], [9.24, 5.511, 14.481], [6.064, 6.241, 11.919], [9.389, 1.131, 22.453], [5.466, 9.967, 23.154], [1.041, 4.356, 19.247], [4.192, 2.825, 24.351], [5.665, 6.288, 22.841], [7.15, 6.404, 16.722], [9.717, 7.961, 21.971], [2.461, 5.838, 19.295], [7.092, 3.543, 16.048], [6.83, 7.519, 14.102], [5.012, 1.087, 11.46], [3.085, 7.85, 24.098], [6.612, 4.198, 18.426], [1.297, 4.501, 22.658], [5.559, 2.755, 22.811], [8.019, 1.088, 23.989], [0.628, 6.497, 22.641], [0.825, 1.9, 18.226], [6.29, 0.908, 15.044], [4.65, 1.274, 15.977], [2.845, 4.504, 23.961], [3.646, 9.805, 24.546], [9.011, 3.666, 22.125], [7.35, 7.307, 21.701], [0.227, 2.699, 22.918], [5.419, 1.055, 19.74], [6.264, 8.236, 23.643], [7.114, 6.075, 24.338], [4.051, 4.408, 22.315], [6.58, 4.473, 22.434], [7.506, 0.926, 19.216], [8.979, 9.609, 23.951], [1.391, 8.446, 23.188], [7.606, 2.454, 17.673], [0.237, 2.241, 20.782], [0.703, 1.606, 16.281], [5.328, 4.276, 19.996], [8.24, 7.71, 23.513], [4.249, 2.596, 20.06], [9.388, 2.758, 24.471], [0.134, 0.129, 15.114], [1.714, 2.834, 24.523], [1.816, 6.259, 24.402], [1.369, 0.842, 22.983], [5.778, 9.758, 21.039], [4.787, 8.157, 20.321], [7.628, 9.064, 16.121], [4.148, 4.956, 18.489], [10.476, 9.938, 22.39], [4.119, 7.878, 22.44], [9.076, 1.724, 16.466], [5.667, 4.893, 16.666], [6.403, 0.145, 24.729], [6.183, 8.148, 17.015], [5.627, 1.646, 17.77], [6.601, 2.712, 20.699], [4.255, 3.414, 15.989], [8.502, 1.883, 20.716], [8.529, 7.232, 15.137], [3.931, 10.111, 19.253], [8.151, 4.401, 23.836], [9.836, 8.101, 13.899], [6.682, 1.026, 22.424], [1.789, 6.561, 20.984], [6.523, 8.249, 19.021], [6.913, 2.84, 24.319], [9.544, 6.134, 23.849], [4.069, 1.028, 22.475], [4.27, 6.116, 24.36], [8.266, 8.357, 20.275], [2.944, 1.224, 24.122], [9.753, 7.598, 16.732], [2.644, 5.512, 15.182], [7.61, 1.608, 10.981], [10.365, 6.286, 12.611], [5.872, 5.162, 14.454], [1.291, 6.684, 17.957], [2.632, 0.654, 16.714], [10.007, 6.13, 17.819], [1.227, 9.223, 13.96], [3.564, 7.65, 18.85], [5.188, 6.227, 20.707], [9.327, 10.046, 20.638], [9.331, 7.011, 19.358], [4.633, 9.582, 16.744], [4.748, 10.209, 12.723], [3.068, 3.612, 14.414], [8.243, 7.697, 11.374], [8.33, 0.241, 14.841], [9.126, 3.042, 19.077], [3.528, 1.644, 14.339], [7.754, 3.872, 13.911], [2.942, 9.444, 17.693], [4.65, 6.825, 16.318]]}, "structure_after_r2SCAN": {"cell_angstrom": [10.5, 10.5, 30.0], "elements": "O O O Si O O O Si Si Si O O O O Si O O O O O O O O O O Si Si O O O Si Si O Si O O Si O O O Si Si Si O Si O O Si O O O O O O O O Si O Si O O Si Si O Si O Si Si O Si O O O Hf O O Hf O O Hf O O O Hf O O Hf Hf Hf O O Hf Hf O O O Hf Hf O O O O O O O Hf O Hf Hf Hf O O O O O O O Hf O O Hf O O Hf O Hf O O O Hf Hf O Hf O O O O O O O O Hf Hf O O O Sm O O O Te Sm O O O O O Te Te O Sm O O Sm Te O", "tags": "1001110110101101100000101001101011100010000010100111001000101100001101112212211111121222211122112122221221111212122211112211211111112121122221211111111111111111111111", "positions_angstrom": [[9.191, 10.176, 11.749], [8.244, 7.063, 5.271], [1.873, 1.411, 7.09], [6.221, 6.627, 13.661], [2.259, 6.072, 10.219], [4.766, 7.31, 14.014], [1.326, 9.439, 7.359], [7.638, 6.214, 11.165], [10.409, 2.958, 9.594], [7.905, 9.722, 8.567], [9.272, 1.883, 13.241], [9.821, 8.393, 6.549], [8.683, 5.263, 11.922], [1.456, 4.718, 12.213], [4.308, 3.884, 6.48], [4.399, 8.976, 11.41], [5.929, 3.105, 9.985], [9.495, 9.501, 8.896], [7.973, 9.884, 5.356], [5.726, 4.216, 5.756], [7.394, 2.097, 5.624], [3.8, 10.243, 7.585], [2.767, 10.401, 12.527], [7.485, 3.846, 7.673], [7.466, 5.863, 9.576], [7.238, 3.66, 6.06], [0.405, 1.994, 6.84], [1.376, 3.586, 9.75], [6.482, 3.287, 12.672], [1.698, 5.361, 7.826], [4.211, 7.114, 15.564], [2.68, 9.256, 8.207], [3.677, 3.948, 10.706], [2.741, 9.217, 11.36], [10.3, 1.932, 10.823], [7.784, 0.582, 7.686], [1.443, 4.853, 6.296], [3.001, 4.612, 5.785], [2.25, 3.353, 15.399], [8.394, 4.509, 5.281], [8.338, 4.94, 8.531], [3.43, 1.327, 7.48], [1.965, 6.646, 8.766], [0.536, 7.417, 8.822], [7.88, 9.271, 11.385], [4.382, 4.26, 8.084], [9.364, 4.182, 9.524], [0.031, 8.687, 7.952], [7.431, 8.528, 7.528], [2.377, 9.563, 9.807], [1.797, 8.118, 12.076], [6.793, 9.615, 12.52], [0.649, 3.451, 6.203], [0.347, 5.81, 5.492], [7.158, 9.645, 9.968], [4.195, 2.248, 6.392], [9.213, 5.822, 5.808], [9.158, 5.789, 7.434], [6.336, 2.39, 11.387], [9.852, 1.128, 5.96], [3.377, 8.46, 15.928], [2.174, 4.528, 10.811], [8.248, 0.815, 6.132], [3.086, 7.684, 8.147], [8.273, 8.459, 6.113], [10.147, 2.132, 8.235], [1.373, 3.35, 19.407], [4.438, 3.315, 9.42], [3.798, 1.894, 8.952], [9.144, 1.316, 11.74], [9.76, 5.74, 14.318], [6.273, 6.34, 12.047], [10.754, 1.577, 22.597], [6.831, 10.414, 23.298], [2.062, 4.801, 19.302], [5.557, 3.271, 24.496], [7.03, 6.734, 22.985], [8.0, 6.629, 16.886], [11.123, 8.437, 22.145], [3.465, 6.26, 19.307], [7.951, 3.792, 16.204], [7.424, 7.582, 14.113], [5.179, 1.203, 11.567], [4.45, 8.297, 24.242], [7.592, 4.46, 18.602], [2.662, 4.947, 22.802], [6.924, 3.201, 22.955], [9.384, 1.534, 24.134], [1.993, 6.943, 22.785], [1.869, 2.31, 18.315], [7.189, 1.217, 15.206], [5.569, 1.508, 16.146], [4.21, 4.95, 24.105], [5.011, 10.252, 24.69], [10.351, 4.112, 22.291], [8.724, 7.757, 21.837], [1.592, 3.145, 23.062], [6.422, 1.456, 19.9], [7.63, 8.682, 23.787], [8.479, 6.522, 24.483], [5.416, 4.854, 22.46], [7.945, 4.92, 22.578], [8.548, 1.259, 19.438], [10.344, 10.055, 24.096], [2.756, 8.892, 23.332], [8.604, 2.746, 17.816], [1.441, 2.68, 20.876], [1.622, 1.824, 16.424], [6.367, 4.668, 20.208], [9.605, 8.156, 23.657], [5.268, 2.993, 20.15], [10.753, 3.204, 24.615], [1.092, 0.317, 15.259], [3.079, 3.28, 24.668], [3.181, 6.705, 24.546], [2.734, 1.288, 23.127], [7.148, 10.042, 21.201], [5.832, 8.542, 20.481], [8.327, 9.196, 16.22], [5.175, 5.325, 18.685], [11.842, 10.384, 22.534], [5.484, 8.324, 22.584], [10.027, 1.938, 16.628], [6.531, 5.095, 16.894], [7.768, 0.591, 24.873], [6.964, 8.362, 17.262], [6.638, 1.897, 17.932], [7.637, 3.089, 20.882], [5.079, 3.632, 16.276], [9.672, 2.218, 20.892], [9.1, 7.372, 15.172], [4.976, 10.44, 19.552], [9.516, 4.848, 23.981], [10.158, 8.58, 13.989], [8.047, 1.473, 22.569], [3.179, 6.988, 21.083], [7.461, 8.68, 19.16], [8.278, 3.286, 24.464], [10.909, 6.58, 23.993], [5.434, 1.475, 22.62], [5.635, 6.562, 24.504], [9.102, 9.113, 20.423], [4.31, 1.67, 24.266], [10.782, 7.731, 16.426], [3.41, 5.728, 15.672], [7.75, 1.683, 11.031], [10.603, 6.486, 12.349], [6.404, 5.296, 14.604], [2.158, 7.33, 18.253], [3.534, 0.888, 16.892], [10.889, 6.795, 17.992], [1.828, 9.038, 14.305], [4.75, 7.989, 18.867], [6.466, 6.675, 20.841], [10.406, 10.585, 20.868], [10.189, 8.084, 19.145], [5.526, 9.884, 16.965], [4.953, 10.259, 12.741], [3.933, 3.872, 14.685], [8.391, 7.714, 11.282], [9.257, 0.336, 14.955], [10.178, 3.373, 19.22], [4.413, 1.952, 14.542], [8.235, 3.904, 13.881], [3.863, 9.763, 17.944], [5.537, 7.016, 16.522]]}, "notes_on_the_results": {"known_limit": "Where our DFT code holds a lanthanide's 4f shell in the core, it uses pslibrary's PAW files with an added f projector. That projector was set by agreement with VASP, so a repeat in VASP isn't wholly independent. "}, "run_times": ["melt and quench of 2 cells with the learned potential PET-MAD, 64 runs (166 atoms): 2,149 to 7,914 s each on 4 vCPUs (AMD EPYC, Intel Xeon).", "r²SCAN relaxation in our DFT code, 128 runs (166 atoms): 129 to 959 s each on 16 vCPUs (AMD EPYC, Intel Xeon).", "HSE06 single point in our DFT code, 4 runs (166 atoms): 522 to 1,186 s each on 16 vCPUs (AMD EPYC, Intel Xeon)."]}